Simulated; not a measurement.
{"material": "amorphous Al₀.₆Hf₀.₄O₁.₀₃N₀.₄₄ on GaN", "family": "amorphous insulators on GaN and silicon carbide", "design": {"channel": "GaN", "host": "Al", "guest": "Hf", "share": 0.4, "nitrogen": 0.3}, "what": "one periodic stack of amorphous Al₀.₆Hf₀.₄O₁.₀₃N₀.₄₄ and GaN(0001), with two interfaces", "formula": "Al30Ga120Hf20H18N144O58", "method": "Quenched from the melt with the learned potential PET-MAD, and partly relaxed in r²SCAN with the channel's inner planes held. The barriers use this stack's line-up, HSE06 edges for the channel, and dielectric-dependent PBE0 edges for the vibrating glass. The channel is two mirrored halves, whose backs are capped with hydrogen and face each other across a gap.", "check_against_measurements": {"summary": "Barriers for holes were compared with 18 photoemission values from three groups, mostly of simple oxides on GaN. A change of insulator within one group's values was 0.63 eV off, against 1.03 eV for predicting no change, but among the metal oxides alone it was hardly better than predicting no change. Barriers for electrons failed the same check (1.6 eV off, no better than no change), and oxynitrides, the interface's own dipole and the other properties are unchecked.", "properties": {"barrier for holes": {"bar": "missed, with an error in a change of 0.63 eV, where 0.5 was allowed and predicting no change gives 1.03", "least_change_taken_as_resolved": "0.65 eV"}}, "failed": {"barrier for electrons": "an error in a change of 1.63 eV, against a bar of 0.50 and 1.60 for predicting no change"}}, "known_limit": "Against 12 measured cases on GaN and SiC, ten of this method's conduction edges were within about 0.8 eV, as often high as low. MgO's was about 3 eV too low, and that of an oxide of Al and Ti 1.5 eV too high. So a change in the barrier for electrons between insulators was no better than predicting none.", "caveats": ["By our own rule, a cell is partly crystallised if its cations' strongest Bragg peak is over half a perfect crystal's. Glassy ones have 0.15 to 0.4 of it, and some lie between.", "The hybrid's gaps of these glasses can miss those of real films by about 2 eV either way. Silica's is 9.9 eV against a measured 8.9 (Afanas'ev and Stesmans, 2000), and MgO's barriers on GaN are 2.3 eV for holes and 0.1 for electrons, against a measured 1.2 and 2.8 (Supardan and colleagues, 2019)."], "against_photoemission": "This very pair wasn't compared. In the check's Al₂O₃ on GaN, the insulator's conduction edge over the channel's valence edge is 0.13 eV above the median of 3 series of measurements (whose values span 0.8 eV), and the barrier for holes is within 0.1 eV of the median of 2 series of measurements (whose values span 0.8 eV). In the check's Al₀.₆₄Ti₀.₃₆O₁.₆₈ on GaN, the insulator's conduction edge over the channel's valence edge is 1.55 eV above one group's measured value, and the barrier for holes is 0.66 eV above one group's measured value. Nitrogen moves the valence edge, and this design may miss by another amount.", "quench_ps": 13.8, "partly_crystallised": false, "strongest_bragg_peak_of_the_cations": 0.3, "barriers_ev": {"electrons": 1.938, "holes": -0.067}, "r2scan_gap_at_one_k_point_ev": 1.606, "largest_force_left_ev_angstrom": 0.084, "structure_from_learned_potential": {"lattice_angstrom": [[9.567, 5.524, 0.0], [-9.567, 5.524, 0.0], [0.0, 0.0, 46.215]], "sites_fractional": [["Ga", 0.0004, 0.4999, 0.6059], ["Ga", 0.1631, 0.8276, 0.607], ["Ga", 0.0065, 0.0047, 0.6067], ["Ga", 0.1683, 0.3327, 0.6041], ["Ga", 0.3308, 0.6654, 0.6054], ["Ga", 0.3351, 0.1688, 0.6055], ["Ga", 0.5016, 0.5013, 0.6049], ["Ga", 0.6702, 0.8351, 0.6047], ["Ga", 0.5014, 0.0007, 0.6072], ["Ga", 0.6672, 0.3344, 0.611], ["Ga", 0.8342, 0.6719, 0.6094], ["Ga", 0.8337, 0.1652, 0.6078], ["N", 0.1656, 0.6655, 0.5919], ["N", 0.3322, 0.9972, 0.5945], ["N", 0.1696, 0.1674, 0.5913], ["N", 0.3348, 0.5015, 0.5925], ["N", 0.5007, 0.8337, 0.5933], ["N", 0.5048, 0.3344, 0.593], ["N", 0.6689, 0.668, 0.5924], ["N", 0.8367, 0.0024, 0.5926], ["N", 0.6677, 0.1692, 0.5944], ["N", 0.8319, 0.5015, 0.5951], ["N", 0.0003, 0.8339, 0.5931], ["N", 0.9982, 0.3314, 0.5928], ["Ga", 0.1662, 0.6666, 0.5502], ["Ga", 0.3329, 0.9992, 0.5513], ["Ga", 0.1667, 0.1661, 0.5499], ["Ga", 0.3338, 0.5004, 0.5502], ["Ga", 0.5002, 0.8337, 0.5507], ["Ga", 0.5016, 0.3334, 0.5509], ["Ga", 0.6679, 0.6669, 0.5505], ["Ga", 0.8344, 0.001, 0.5506], ["Ga", 0.6672, 0.168, 0.5516], ["Ga", 0.8321, 0.5001, 0.552], ["Ga", 0.9995, 0.8329, 0.5511], ["Ga", 0.9991, 0.3328, 0.5506], ["N", 0.0, 0.5, 0.5371], ["N", 0.1667, 0.8333, 0.5371], ["N", 0.0, 0.0, 0.5371], ["N", 0.1667, 0.3333, 0.5371], ["N", 0.3333, 0.6667, 0.5371], ["N", 0.3333, 0.1667, 0.5371], ["N", 0.5, 0.5, 0.5371], ["N", 0.6667, 0.8333, 0.5371], ["N", 0.5, 0.0, 0.5371], ["N", 0.6667, 0.3333, 0.5371], ["N", 0.8333, 0.6667, 0.5371], ["N", 0.8333, 0.1667, 0.5371], ["Ga", 0.0, 0.5, 0.4947], ["Ga", 0.1667, 0.8333, 0.4947], ["Ga", 0.0, 0.0, 0.4947], ["Ga", 0.1667, 0.3333, 0.4947], ["Ga", 0.3333, 0.6667, 0.4947], ["Ga", 0.3333, 0.1667, 0.4947], ["Ga", 0.5, 0.5, 0.4947], ["Ga", 0.6667, 0.8333, 0.4947], ["Ga", 0.5, 0.0, 0.4947], ["Ga", 0.6667, 0.3333, 0.4947], ["Ga", 0.8333, 0.6667, 0.4947], ["Ga", 0.8333, 0.1667, 0.4947], ["N", 0.1667, 0.6667, 0.4809], ["N", 0.3333, 1.0, 0.4809], ["N", 0.1667, 0.1667, 0.4809], ["N", 0.3333, 0.5, 0.4809], ["N", 0.5, 0.8333, 0.4809], ["N", 0.5, 0.3333, 0.4809], ["N", 0.6667, 0.6667, 0.4809], ["N", 0.8333, 1.0, 0.4809], ["N", 0.6667, 0.1667, 0.4809], ["N", 0.8333, 0.5, 0.4809], ["N", 0.0, 0.8333, 0.4809], ["N", 1.0, 0.3333, 0.4809], ["Ga", 0.1667, 0.6667, 0.4385], ["Ga", 0.3333, 1.0, 0.4385], ["Ga", 0.1667, 0.1667, 0.4385], ["Ga", 0.3333, 0.5, 0.4385], ["Ga", 0.5, 0.8333, 0.4385], ["Ga", 0.5, 0.3333, 0.4385], ["Ga", 0.6667, 0.6667, 0.4385], ["Ga", 0.8333, 1.0, 0.4385], ["Ga", 0.6667, 0.1667, 0.4385], ["Ga", 0.8333, 0.5, 0.4385], ["Ga", 0.0, 0.8333, 0.4385], ["Ga", 1.0, 0.3333, 0.4385], ["N", 0.0, 0.5, 0.4247], ["N", 0.1667, 0.8333, 0.4247], ["N", 0.0, 0.0, 0.4247], ["N", 0.1667, 0.3333, 0.4247], ["N", 0.3333, 0.6667, 0.4247], ["N", 0.3333, 0.1667, 0.4247], ["N", 0.5, 0.5, 0.4247], ["N", 0.6667, 0.8333, 0.4247], ["N", 0.5, 0.0, 0.4247], ["N", 0.6667, 0.3333, 0.4247], ["N", 0.8333, 0.6667, 0.4247], ["N", 0.8333, 0.1667, 0.4247], ["Ga", 0.0, 0.5, 0.3823], ["Ga", 0.1667, 0.8333, 0.3823], ["Ga", 0.0, 0.0, 0.3823], ["Ga", 0.1667, 0.3333, 0.3823], ["Ga", 0.3333, 0.6667, 0.3823], ["Ga", 0.3333, 0.1667, 0.3823], ["Ga", 0.5, 0.5, 0.3823], ["Ga", 0.6667, 0.8333, 0.3823], ["Ga", 0.5, 0.0, 0.3823], ["Ga", 0.6667, 0.3333, 0.3823], ["Ga", 0.8333, 0.6667, 0.3823], ["Ga", 0.8333, 0.1667, 0.3823], ["N", 0.1667, 0.6667, 0.3685], ["N", 0.3333, 1.0, 0.3685], ["N", 0.1667, 0.1667, 0.3685], ["N", 0.3333, 0.5, 0.3685], ["N", 0.5, 0.8333, 0.3685], ["N", 0.5, 0.3333, 0.3685], ["N", 0.6667, 0.6667, 0.3685], ["N", 0.8333, 1.0, 0.3685], ["N", 0.6667, 0.1667, 0.3685], ["N", 0.8333, 0.5, 0.3685], ["N", 0.0, 0.8333, 0.3685], ["N", 1.0, 0.3333, 0.3685], ["H", 0.3333, 1.0, 0.3464], ["H", 0.1667, 0.1667, 0.3464], ["H", 0.3333, 0.5, 0.3464], ["H", 0.5, 0.8333, 0.3464], ["H", 0.6667, 0.6667, 0.3464], ["H", 0.6667, 0.1667, 0.3464], ["H", 0.8333, 0.5, 0.3464], ["H", 0.0, 0.8333, 0.3464], ["H", 1.0, 0.3333, 0.3464], ["Ga", 0.0074, 0.503, 0.0008], ["Ga", 0.1753, 0.8393, 0.9993], ["Ga", 0.0076, 0.9991, 0.9973], ["Ga", 0.1716, 0.3368, 0.9989], ["Ga", 0.3331, 0.6668, 0.999], ["Ga", 0.3405, 0.1692, 0.0031], ["Ga", 0.5003, 0.5047, 0.996], ["Ga", 0.6712, 0.8322, 0.9989], ["Ga", 0.5051, 0.9988, 0.008], ["Ga", 0.6744, 0.3328, 0.0007], ["Ga", 0.8372, 0.6723, 0.9988], ["Ga", 0.8434, 0.1632, 0.003], ["N", 0.1692, 0.6715, 0.0139], ["N", 0.342, 0.0058, 0.0157], ["N", 0.1728, 0.1677, 0.013], ["N", 0.3378, 0.5008, 0.014], ["N", 0.5036, 0.8319, 0.0143], ["N", 0.5075, 0.3381, 0.0116], ["N", 0.6672, 0.6634, 0.0132], ["N", 0.8392, 0.9947, 0.0139], ["N", 0.6735, 0.1666, 0.0146], ["N", 0.8379, 0.5031, 0.0124], ["N", 0.0056, 0.8339, 0.0131], ["N", 0.0062, 0.336, 0.0151], ["Ga", 0.1674, 0.6675, 0.0561], ["Ga", 0.3325, 1.0, 0.0579], ["Ga", 0.1659, 0.1668, 0.056], ["Ga", 0.3342, 0.4998, 0.0556], ["Ga", 0.5002, 0.8304, 0.057], ["Ga", 0.5014, 0.3358, 0.0558], ["Ga", 0.6662, 0.6655, 0.0554], ["Ga", 0.834, 0.9979, 0.0561], ["Ga", 0.6689, 0.1681, 0.0576], ["Ga", 0.835, 0.5019, 0.0558], ["Ga", 0.0004, 0.8335, 0.0555], ["Ga", 0.002, 0.3345, 0.0568], ["N", 0.0, 0.5, 0.07], ["N", 0.1667, 0.8333, 0.07], ["N", 0.0, 0.0, 0.07], ["N", 0.1667, 0.3333, 0.07], ["N", 0.3333, 0.6667, 0.07], ["N", 0.3333, 0.1667, 0.07], ["N", 0.5, 0.5, 0.07], ["N", 0.6667, 0.8333, 0.07], ["N", 0.5, 0.0, 0.07], ["N", 0.6667, 0.3333, 0.07], ["N", 0.8333, 0.6667, 0.07], ["N", 0.8333, 0.1667, 0.07], ["Ga", 0.0, 0.5, 0.1124], ["Ga", 0.1667, 0.8333, 0.1124], ["Ga", 0.0, 0.0, 0.1124], ["Ga", 0.1667, 0.3333, 0.1124], ["Ga", 0.3333, 0.6667, 0.1124], ["Ga", 0.3333, 0.1667, 0.1124], ["Ga", 0.5, 0.5, 0.1124], ["Ga", 0.6667, 0.8333, 0.1124], ["Ga", 0.5, 0.0, 0.1124], ["Ga", 0.6667, 0.3333, 0.1124], ["Ga", 0.8333, 0.6667, 0.1124], ["Ga", 0.8333, 0.1667, 0.1124], ["N", 0.1667, 0.6667, 0.1262], ["N", 0.3333, 1.0, 0.1262], ["N", 0.1667, 0.1667, 0.1262], ["N", 0.3333, 0.5, 0.1262], ["N", 0.5, 0.8333, 0.1262], ["N", 0.5, 0.3333, 0.1262], ["N", 0.6667, 0.6667, 0.1262], ["N", 0.8333, 1.0, 0.1262], ["N", 0.6667, 0.1667, 0.1262], ["N", 0.8333, 0.5, 0.1262], ["N", 0.0, 0.8333, 0.1262], ["N", 1.0, 0.3333, 0.1262], ["Ga", 0.1667, 0.6667, 0.1686], ["Ga", 0.3333, 1.0, 0.1686], ["Ga", 0.1667, 0.1667, 0.1686], ["Ga", 0.3333, 0.5, 0.1686], ["Ga", 0.5, 0.8333, 0.1686], ["Ga", 0.5, 0.3333, 0.1686], ["Ga", 0.6667, 0.6667, 0.1686], ["Ga", 0.8333, 1.0, 0.1686], ["Ga", 0.6667, 0.1667, 0.1686], ["Ga", 0.8333, 0.5, 0.1686], ["Ga", 0.0, 0.8333, 0.1686], ["Ga", 1.0, 0.3333, 0.1686], ["N", 0.0, 0.5, 0.1824], ["N", 0.1667, 0.8333, 0.1824], ["N", 0.0, 0.0, 0.1824], ["N", 0.1667, 0.3333, 0.1824], ["N", 0.3333, 0.6667, 0.1824], ["N", 0.3333, 0.1667, 0.1824], ["N", 0.5, 0.5, 0.1824], ["N", 0.6667, 0.8333, 0.1824], ["N", 0.5, 0.0, 0.1824], ["N", 0.6667, 0.3333, 0.1824], ["N", 0.8333, 0.6667, 0.1824], ["N", 0.8333, 0.1667, 0.1824], ["Ga", 0.0, 0.5, 0.2248], ["Ga", 0.1667, 0.8333, 0.2248], ["Ga", 0.0, 0.0, 0.2248], ["Ga", 0.1667, 0.3333, 0.2248], ["Ga", 0.3333, 0.6667, 0.2248], ["Ga", 0.3333, 0.1667, 0.2248], ["Ga", 0.5, 0.5, 0.2248], ["Ga", 0.6667, 0.8333, 0.2248], ["Ga", 0.5, 0.0, 0.2248], ["Ga", 0.6667, 0.3333, 0.2248], ["Ga", 0.8333, 0.6667, 0.2248], ["Ga", 0.8333, 0.1667, 0.2248], ["N", 0.1667, 0.6667, 0.2386], ["N", 0.3333, 1.0, 0.2386], ["N", 0.1667, 0.1667, 0.2386], ["N", 0.3333, 0.5, 0.2386], ["N", 0.5, 0.8333, 0.2386], ["N", 0.5, 0.3333, 0.2386], ["N", 0.6667, 0.6667, 0.2386], ["N", 0.8333, 1.0, 0.2386], ["N", 0.6667, 0.1667, 0.2386], ["N", 0.8333, 0.5, 0.2386], ["N", 0.0, 0.8333, 0.2386], ["N", 1.0, 0.3333, 0.2386], ["H", 0.3333, 1.0, 0.2607], ["H", 0.1667, 0.1667, 0.2607], ["H", 0.3333, 0.5, 0.2607], ["H", 0.5, 0.8333, 0.2607], ["H", 0.6667, 0.6667, 0.2607], ["H", 0.6667, 0.1667, 0.2607], ["H", 0.8333, 0.5, 0.2607], ["H", 0.0, 0.8333, 0.2607], ["H", 1.0, 0.3333, 0.2607], ["O", 0.7237, 0.926, 0.7524], ["N", 0.1737, 0.3396, 0.9579], ["N", 0.4777, 0.5636, 0.8027], ["N", 0.1204, 0.0141, 0.855], ["N", 0.2856, 0.7903, 0.6938], ["N", 0.0834, 0.219, 0.6968], ["O", 0.1449, 0.5144, 0.6941], ["Al", 0.0137, 0.8486, 0.6617], ["Al", 0.7696, 0.8019, 0.7665], ["N", 0.4223, 0.1023, 0.7242], ["Al", 0.3235, 0.3352, 0.9396], ["O", 0.3024, 0.9593, 0.8977], ["Al", 0.6725, 0.5921, 0.9369], ["O", 0.897, 0.0929, 0.8003], ["O", 0.2629, 0.3923, 0.7418], ["N", 0.8346, 0.1504, 0.65], ["Al", 0.0865, 0.3351, 0.7317], ["O", 0.6873, 0.1496, 0.7716], ["O", 0.8125, 0.3707, 0.8706], ["Hf", 0.1887, 0.2217, 0.8659], ["Al", 0.5925, 0.7434, 0.8183], ["Al", 0.2924, 0.0229, 0.7547], ["Al", 0.6485, 0.6649, 0.6646], ["Al", 0.8916, 0.4425, 0.7201], ["O", 0.6204, 0.9769, 0.6984], ["Hf", 0.5657, 0.2266, 0.7566], ["O", 0.0083, 0.4776, 0.9595], ["Hf", 0.2152, 0.669, 0.734], ["O", 0.9611, 0.1677, 0.7453], ["O", 0.5524, 0.715, 0.69], ["O", 0.9286, 0.5742, 0.6946], ["O", 0.2015, 0.1168, 0.7444], ["N", 0.1834, 0.8411, 0.7444], ["O", 0.3145, 0.6794, 0.6451], ["Al", 0.0081, 0.5291, 0.7807], ["Hf", 0.0536, 0.4529, 0.8728], ["Al", 0.1774, 0.5057, 0.945], ["Hf", 0.757, 0.3624, 0.8269], ["Al", 0.6524, 0.5133, 0.7285], ["O", 0.7445, 0.1742, 0.8304], ["O", 0.8328, 0.9583, 0.8502], ["O", 0.9069, 0.7489, 0.8545], ["Hf", 0.4448, 0.5561, 0.7594], ["N", 0.6469, 0.6653, 0.7424], ["N", 0.0255, 0.2597, 0.8596], ["Al", 0.263, 0.9343, 0.7068], ["Al", 0.8945, 0.8495, 0.9326], ["N", 0.2363, 0.5812, 0.8512], ["Al", 0.7917, 0.522, 0.6696], ["N", 0.4925, 0.5113, 0.9522], ["N", 0.3224, 0.6622, 0.9593], ["O", 0.5193, 0.5104, 0.645], ["O", 0.9264, 0.6257, 0.7739], ["Al", 0.4854, 0.6892, 0.9455], ["Hf", 0.0113, 0.0354, 0.722], ["Al", 0.8461, 0.9888, 0.6603], ["O", 0.9505, 0.456, 0.8152], ["N", 0.1963, 0.1974, 0.9117], ["N", 0.3879, 0.4085, 0.867], ["O", 0.6073, 0.3362, 0.7985], ["Hf", 0.3863, 0.5824, 0.8767], ["N", 0.6327, 0.0176, 0.8819], ["N", 0.4019, 0.0697, 0.7858], ["O", 0.8307, 0.9217, 0.6969], ["Hf", 0.481, 0.4111, 0.8273], ["O", 0.219, 0.8328, 0.8369], ["Al", 0.8834, 0.1304, 0.8357], ["N", 0.6587, 0.3352, 0.6543], ["O", 0.5077, 0.7222, 0.9082], ["O", 0.1138, 0.9462, 0.6939], ["Hf", 0.4615, 0.8225, 0.6727], ["O", 0.8576, 0.9756, 0.9137], ["Al", 0.6632, 0.8436, 0.7172], ["O", 0.577, 0.1894, 0.9056], ["Hf", 0.2688, 0.0439, 0.8219], ["Hf", 0.293, 0.7201, 0.819], ["Al", 0.4915, 0.3514, 0.6637], ["O", 0.0653, 0.9058, 0.8012], ["O", 0.8481, 0.2936, 0.6978], ["O", 0.8647, 0.1759, 0.9636], ["O", 0.6972, 0.3082, 0.9604], ["O", 0.7567, 0.7093, 0.907], ["O", 0.6852, 0.8376, 0.6455], ["Al", 0.9287, 0.8864, 0.8293], ["Hf", 0.0243, 0.3353, 0.6701], ["O", 0.1653, 0.3205, 0.644], ["Hf", 0.6806, 0.1568, 0.6735], ["O", 0.1905, 0.4934, 0.9063], ["O", 0.6786, 0.4577, 0.9173], ["O", 0.4883, 0.382, 0.7456], ["O", 0.5169, 0.9993, 0.6481], ["Al", 0.1921, 0.1956, 0.665], ["N", 0.503, 0.8468, 0.8132], ["N", 0.0183, 0.0116, 0.6479], ["O", 0.7661, 0.7938, 0.8047], ["O", 0.6788, 0.4813, 0.8468], ["O", 0.6487, 0.8098, 0.96], ["O", 0.8874, 0.2797, 0.9138], ["O", 0.125, 0.7875, 0.647], ["O", 0.3405, 0.2013, 0.6446], ["O", 0.5751, 0.7119, 0.8561], ["Al", 0.1543, 0.6502, 0.6664], ["O", 0.645, 0.5183, 0.6902], ["O", 0.3546, 0.2996, 0.6902], ["O", 0.4001, 0.2219, 0.9486], ["N", 0.0244, 0.0064, 0.9568], ["O", 0.9354, 0.8698, 0.7509], ["O", 0.2293, 0.9145, 0.9635], ["O", 0.3983, 0.695, 0.744], ["Al", 0.7385, 0.2055, 0.8905], ["Hf", 0.6954, 0.8782, 0.8851], ["Hf", 0.805, 0.5758, 0.8805], ["Al", 0.0315, 0.8018, 0.7687], ["Al", 0.8167, 0.0958, 0.7687], ["Hf", 0.2109, 0.0161, 0.9316], ["O", 0.2958, 0.2386, 0.8215], ["Al", 0.4738, 0.043, 0.8811], ["Hf", 0.5505, 0.0475, 0.8114], ["O", 0.825, 0.6931, 0.9586], ["O", 0.7272, 0.4042, 0.7353], ["Hf", 0.0086, 0.1559, 0.9336], ["O", 0.1919, 0.6459, 0.7827], ["O", 0.0201, 0.4975, 0.6458], ["N", 0.8306, 0.6891, 0.6514], ["O", 0.0388, 0.8566, 0.913], ["Al", 0.8582, 0.3187, 0.949], ["Al", 0.3246, 0.2776, 0.7272], ["N", 0.0285, 0.4609, 0.7452], ["Al", 0.5738, 0.2916, 0.9332], ["O", 0.0061, 0.6166, 0.8834], ["N", 0.4546, 0.0942, 0.8443], ["Hf", 0.1109, 0.8382, 0.8728]]}, "structure_after_r2scan": {"lattice_angstrom": [[9.567, 5.524, 0.0], [-9.567, 5.524, 0.0], [0.0, 0.0, 46.215]], "sites_fractional": [["Ga", 0.998, 0.4987, 0.6062], ["Ga", 0.1594, 0.8262, 0.6073], ["Ga", 0.0029, 0.0033, 0.6072], ["Ga", 0.165, 0.3315, 0.6051], ["Ga", 0.3284, 0.6651, 0.6057], ["Ga", 0.3315, 0.1682, 0.606], ["Ga", 0.4983, 0.4996, 0.6052], ["Ga", 0.6671, 0.8336, 0.605], ["Ga", 0.4983, 0.9993, 0.6073], ["Ga", 0.6632, 0.3327, 0.6113], ["Ga", 0.8301, 0.6696, 0.6099], ["Ga", 0.831, 0.1637, 0.6082], ["N", 0.1632, 0.6649, 0.592], ["N", 0.3292, 0.9965, 0.5947], ["N", 0.1663, 0.1667, 0.5916], ["N", 0.3314, 0.5003, 0.5928], ["N", 0.4983, 0.8329, 0.5932], ["N", 0.5015, 0.3333, 0.593], ["N", 0.6658, 0.6665, 0.5925], ["N", 0.8337, 0.0009, 0.5927], ["N", 0.665, 0.1679, 0.5945], ["N", 0.8293, 0.5001, 0.5952], ["N", 0.9969, 0.8323, 0.5934], ["N", 0.996, 0.3306, 0.593], ["Ga", 0.1658, 0.6666, 0.5504], ["Ga", 0.3325, 0.9992, 0.5515], ["Ga", 0.1663, 0.1662, 0.5503], ["Ga", 0.3332, 0.5001, 0.5506], ["Ga", 0.5, 0.8336, 0.5509], ["Ga", 0.5012, 0.3332, 0.5511], ["Ga", 0.6676, 0.6668, 0.5508], ["Ga", 0.8342, 0.0009, 0.5509], ["Ga", 0.667, 0.1679, 0.5519], ["Ga", 0.8318, 0.5, 0.5522], ["Ga", 0.999, 0.8328, 0.5514], ["Ga", 0.9989, 0.3326, 0.5509], ["N", 0.0, 0.5, 0.5371], ["N", 0.1667, 0.8333, 0.5371], ["N", 0.0, 0.0, 0.5371], ["N", 0.1667, 0.3333, 0.5371], ["N", 0.3333, 0.6667, 0.5371], ["N", 0.3333, 0.1667, 0.5371], ["N", 0.5, 0.5, 0.5371], ["N", 0.6667, 0.8333, 0.5371], ["N", 0.5, 0.0, 0.5371], ["N", 0.6667, 0.3333, 0.5371], ["N", 0.8333, 0.6667, 0.5371], ["N", 0.8333, 0.1667, 0.5371], ["Ga", 0.0, 0.5, 0.4947], ["Ga", 0.1667, 0.8333, 0.4947], ["Ga", 0.0, 0.0, 0.4947], ["Ga", 0.1667, 0.3333, 0.4947], ["Ga", 0.3333, 0.6667, 0.4947], ["Ga", 0.3333, 0.1667, 0.4947], ["Ga", 0.5, 0.5, 0.4947], ["Ga", 0.6667, 0.8333, 0.4947], ["Ga", 0.5, 0.0, 0.4947], ["Ga", 0.6667, 0.3333, 0.4947], ["Ga", 0.8333, 0.6667, 0.4947], ["Ga", 0.8333, 0.1667, 0.4947], ["N", 0.1667, 0.6667, 0.4809], ["N", 0.3333, 1.0, 0.4809], ["N", 0.1667, 0.1667, 0.4809], ["N", 0.3333, 0.5, 0.4809], ["N", 0.5, 0.8333, 0.4809], ["N", 0.5, 0.3333, 0.4809], ["N", 0.6667, 0.6667, 0.4809], ["N", 0.8333, 1.0, 0.4809], ["N", 0.6667, 0.1667, 0.4809], ["N", 0.8333, 0.5, 0.4809], ["N", 0.0, 0.8333, 0.4809], ["N", 1.0, 0.3333, 0.4809], ["Ga", 0.1667, 0.6667, 0.4385], ["Ga", 0.3333, 1.0, 0.4385], ["Ga", 0.1667, 0.1667, 0.4385], ["Ga", 0.3333, 0.5, 0.4385], ["Ga", 0.5, 0.8333, 0.4385], ["Ga", 0.5, 0.3333, 0.4385], ["Ga", 0.6667, 0.6667, 0.4385], ["Ga", 0.8333, 1.0, 0.4385], ["Ga", 0.6667, 0.1667, 0.4385], ["Ga", 0.8333, 0.5, 0.4385], ["Ga", 0.0, 0.8333, 0.4385], ["Ga", 1.0, 0.3333, 0.4385], ["N", 0.0, 0.5, 0.4247], ["N", 0.1667, 0.8333, 0.4247], ["N", 0.0, 0.0, 0.4247], ["N", 0.1667, 0.3333, 0.4247], ["N", 0.3333, 0.6667, 0.4247], ["N", 0.3333, 0.1667, 0.4247], ["N", 0.5, 0.5, 0.4247], ["N", 0.6667, 0.8333, 0.4247], ["N", 0.5, 0.0, 0.4247], ["N", 0.6667, 0.3333, 0.4247], ["N", 0.8333, 0.6667, 0.4247], ["N", 0.8333, 0.1667, 0.4247], ["Ga", 0.0, 0.5, 0.3823], ["Ga", 0.1667, 0.8333, 0.3823], ["Ga", 0.0, 0.0, 0.3823], ["Ga", 0.1667, 0.3333, 0.3823], ["Ga", 0.3333, 0.6667, 0.3823], ["Ga", 0.3333, 0.1667, 0.3823], ["Ga", 0.5, 0.5, 0.3823], ["Ga", 0.6667, 0.8333, 0.3823], ["Ga", 0.5, 0.0, 0.3823], ["Ga", 0.6667, 0.3333, 0.3823], ["Ga", 0.8333, 0.6667, 0.3823], ["Ga", 0.8333, 0.1667, 0.3823], ["N", 0.1667, 0.6667, 0.3685], ["N", 0.3333, 1.0, 0.3685], ["N", 0.1667, 0.1667, 0.3685], ["N", 0.3333, 0.5, 0.3685], ["N", 0.5, 0.8333, 0.3685], ["N", 0.5, 0.3333, 0.3685], ["N", 0.6667, 0.6667, 0.3685], ["N", 0.8333, 1.0, 0.3685], ["N", 0.6667, 0.1667, 0.3685], ["N", 0.8333, 0.5, 0.3685], ["N", 0.0, 0.8333, 0.3685], ["N", 1.0, 0.3333, 0.3685], ["H", 0.3333, 1.0, 0.3464], ["H", 0.1667, 0.1667, 0.3464], ["H", 0.3333, 0.5, 0.3464], ["H", 0.5, 0.8333, 0.3464], ["H", 0.6667, 0.6667, 0.3464], ["H", 0.6667, 0.1667, 0.3464], ["H", 0.8333, 0.5, 0.3464], ["H", 0.0, 0.8333, 0.3464], ["H", 1.0, 0.3333, 0.3464], ["Ga", 0.0034, 0.5018, 0.0008], ["Ga", 0.1721, 0.8394, 0.9996], ["Ga", 0.004, 0.9987, 0.9972], ["Ga", 0.1672, 0.3347, 0.9989], ["Ga", 0.3279, 0.665, 0.9991], ["Ga", 0.3399, 0.169, 0.9989], ["Ga", 0.4959, 0.5033, 0.9965], ["Ga", 0.6669, 0.8311, 0.999], ["Ga", 0.5021, 0.9983, 0.0076], ["Ga", 0.6704, 0.3322, 0.0014], ["Ga", 0.8329, 0.6712, 0.999], ["Ga", 0.8402, 0.1625, 0.0031], ["N", 0.165, 0.6706, 0.0141], ["N", 0.3403, 0.0073, 0.0153], ["N", 0.1721, 0.1668, 0.0125], ["N", 0.3337, 0.4995, 0.0142], ["N", 0.4996, 0.831, 0.0144], ["N", 0.5042, 0.3371, 0.012], ["N", 0.6638, 0.663, 0.0136], ["N", 0.8355, 0.9939, 0.014], ["N", 0.671, 0.166, 0.0149], ["N", 0.835, 0.5025, 0.0127], ["N", 0.0017, 0.833, 0.0133], ["N", 0.0028, 0.3354, 0.0153], ["Ga", 0.1667, 0.6674, 0.056], ["Ga", 0.3325, 0.0012, 0.0573], ["Ga", 0.167, 0.1667, 0.0552], ["Ga", 0.3337, 0.4994, 0.0556], ["Ga", 0.4999, 0.8306, 0.0568], ["Ga", 0.4997, 0.3348, 0.0553], ["Ga", 0.6656, 0.6653, 0.0555], ["Ga", 0.8338, 0.9978, 0.056], ["Ga", 0.6685, 0.1678, 0.0575], ["Ga", 0.8345, 0.5018, 0.0557], ["Ga", 0.9997, 0.8335, 0.0554], ["Ga", 0.0019, 0.3345, 0.0567], ["N", 0.0, 0.5, 0.07], ["N", 0.1667, 0.8333, 0.07], ["N", 0.0, 0.0, 0.07], ["N", 0.1667, 0.3333, 0.07], ["N", 0.3333, 0.6667, 0.07], ["N", 0.3333, 0.1667, 0.07], ["N", 0.5, 0.5, 0.07], ["N", 0.6667, 0.8333, 0.07], ["N", 0.5, 0.0, 0.07], ["N", 0.6667, 0.3333, 0.07], ["N", 0.8333, 0.6667, 0.07], ["N", 0.8333, 0.1667, 0.07], ["Ga", 0.0, 0.5, 0.1124], ["Ga", 0.1667, 0.8333, 0.1124], ["Ga", 0.0, 0.0, 0.1124], ["Ga", 0.1667, 0.3333, 0.1124], ["Ga", 0.3333, 0.6667, 0.1124], ["Ga", 0.3333, 0.1667, 0.1124], ["Ga", 0.5, 0.5, 0.1124], ["Ga", 0.6667, 0.8333, 0.1124], ["Ga", 0.5, 0.0, 0.1124], ["Ga", 0.6667, 0.3333, 0.1124], ["Ga", 0.8333, 0.6667, 0.1124], ["Ga", 0.8333, 0.1667, 0.1124], ["N", 0.1667, 0.6667, 0.1262], ["N", 0.3333, 1.0, 0.1262], ["N", 0.1667, 0.1667, 0.1262], ["N", 0.3333, 0.5, 0.1262], ["N", 0.5, 0.8333, 0.1262], ["N", 0.5, 0.3333, 0.1262], ["N", 0.6667, 0.6667, 0.1262], ["N", 0.8333, 1.0, 0.1262], ["N", 0.6667, 0.1667, 0.1262], ["N", 0.8333, 0.5, 0.1262], ["N", 0.0, 0.8333, 0.1262], ["N", 1.0, 0.3333, 0.1262], ["Ga", 0.1667, 0.6667, 0.1686], ["Ga", 0.3333, 1.0, 0.1686], ["Ga", 0.1667, 0.1667, 0.1686], ["Ga", 0.3333, 0.5, 0.1686], ["Ga", 0.5, 0.8333, 0.1686], ["Ga", 0.5, 0.3333, 0.1686], ["Ga", 0.6667, 0.6667, 0.1686], ["Ga", 0.8333, 1.0, 0.1686], ["Ga", 0.6667, 0.1667, 0.1686], ["Ga", 0.8333, 0.5, 0.1686], ["Ga", 0.0, 0.8333, 0.1686], ["Ga", 1.0, 0.3333, 0.1686], ["N", 0.0, 0.5, 0.1824], ["N", 0.1667, 0.8333, 0.1824], ["N", 0.0, 0.0, 0.1824], ["N", 0.1667, 0.3333, 0.1824], ["N", 0.3333, 0.6667, 0.1824], ["N", 0.3333, 0.1667, 0.1824], ["N", 0.5, 0.5, 0.1824], ["N", 0.6667, 0.8333, 0.1824], ["N", 0.5, 0.0, 0.1824], ["N", 0.6667, 0.3333, 0.1824], ["N", 0.8333, 0.6667, 0.1824], ["N", 0.8333, 0.1667, 0.1824], ["Ga", 0.0, 0.5, 0.2248], ["Ga", 0.1667, 0.8333, 0.2248], ["Ga", 0.0, 0.0, 0.2248], ["Ga", 0.1667, 0.3333, 0.2248], ["Ga", 0.3333, 0.6667, 0.2248], ["Ga", 0.3333, 0.1667, 0.2248], ["Ga", 0.5, 0.5, 0.2248], ["Ga", 0.6667, 0.8333, 0.2248], ["Ga", 0.5, 0.0, 0.2248], ["Ga", 0.6667, 0.3333, 0.2248], ["Ga", 0.8333, 0.6667, 0.2248], ["Ga", 0.8333, 0.1667, 0.2248], ["N", 0.1667, 0.6667, 0.2386], ["N", 0.3333, 1.0, 0.2386], ["N", 0.1667, 0.1667, 0.2386], ["N", 0.3333, 0.5, 0.2386], ["N", 0.5, 0.8333, 0.2386], ["N", 0.5, 0.3333, 0.2386], ["N", 0.6667, 0.6667, 0.2386], ["N", 0.8333, 1.0, 0.2386], ["N", 0.6667, 0.1667, 0.2386], ["N", 0.8333, 0.5, 0.2386], ["N", 0.0, 0.8333, 0.2386], ["N", 1.0, 0.3333, 0.2386], ["H", 0.3333, 1.0, 0.2607], ["H", 0.1667, 0.1667, 0.2607], ["H", 0.3333, 0.5, 0.2607], ["H", 0.5, 0.8333, 0.2607], ["H", 0.6667, 0.6667, 0.2607], ["H", 0.6667, 0.1667, 0.2607], ["H", 0.8333, 0.5, 0.2607], ["H", 0.0, 0.8333, 0.2607], ["H", 1.0, 0.3333, 0.2607], ["O", 0.7048, 0.9122, 0.7534], ["N", 0.1626, 0.3357, 0.9581], ["N", 0.4583, 0.5489, 0.8031], ["N", 0.0971, 0.9983, 0.8555], ["N", 0.2774, 0.7901, 0.6943], ["N", 0.0686, 0.2098, 0.6974], ["O", 0.1373, 0.5179, 0.6942], ["Al", 0.0045, 0.8435, 0.6622], ["Al", 0.7514, 0.7881, 0.7675], ["N", 0.3965, 0.102, 0.7261], ["Al", 0.3106, 0.3292, 0.9406], ["O", 0.2819, 0.9463, 0.8983], ["Al", 0.6593, 0.5838, 0.9375], ["O", 0.8803, 0.0821, 0.8013], ["O", 0.2499, 0.3706, 0.7428], ["N", 0.8288, 0.1476, 0.6502], ["Al", 0.0742, 0.3169, 0.734], ["O", 0.6705, 0.1371, 0.7725], ["O", 0.7918, 0.3582, 0.8713], ["Hf", 0.1715, 0.2089, 0.8661], ["Al", 0.5728, 0.7284, 0.8191], ["Al", 0.2714, 0.0098, 0.757], ["Al", 0.6402, 0.6621, 0.665], ["Al", 0.8778, 0.4322, 0.7216], ["O", 0.6125, 0.9758, 0.6987], ["Hf", 0.5492, 0.2168, 0.7587], ["O", 0.9976, 0.4734, 0.9598], ["Hf", 0.1993, 0.6567, 0.7341], ["O", 0.9416, 0.1512, 0.7459], ["O", 0.5424, 0.7107, 0.69], ["O", 0.9117, 0.5658, 0.6968], ["O", 0.1797, 0.1024, 0.7468], ["N", 0.167, 0.8303, 0.7448], ["O", 0.3116, 0.6817, 0.645], ["Al", 0.992, 0.5146, 0.781], ["Hf", 0.0358, 0.4417, 0.8735], ["Al", 0.1664, 0.5015, 0.9452], ["Hf", 0.7382, 0.3498, 0.8278], ["Al", 0.6407, 0.5021, 0.7292], ["O", 0.7276, 0.1625, 0.8314], ["O", 0.8136, 0.9459, 0.851], ["O", 0.8872, 0.7351, 0.8553], ["Hf", 0.4271, 0.5382, 0.7596], ["N", 0.6318, 0.6541, 0.7423], ["N", 0.0067, 0.2457, 0.8613], ["Al", 0.246, 0.9263, 0.7087], ["Al", 0.8772, 0.8423, 0.933], ["N", 0.2166, 0.5668, 0.8516], ["Al", 0.7816, 0.5163, 0.6706], ["N", 0.4806, 0.5066, 0.9532], ["N", 0.3117, 0.658, 0.9597], ["O", 0.5127, 0.5084, 0.6451], ["O", 0.9087, 0.6078, 0.7724], ["Al", 0.4748, 0.685, 0.9459], ["Hf", 0.9967, 0.0225, 0.7232], ["Al", 0.8391, 0.9855, 0.6612], ["O", 0.9314, 0.4443, 0.8157], ["N", 0.1883, 0.1905, 0.9129], ["N", 0.3701, 0.3979, 0.8681], ["O", 0.5873, 0.3209, 0.7996], ["Hf", 0.369, 0.5722, 0.8772], ["N", 0.6136, 0.0065, 0.8832], ["N", 0.3846, 0.0534, 0.7873], ["O", 0.8176, 0.9108, 0.6973], ["Hf", 0.4616, 0.3989, 0.8286], ["O", 0.2006, 0.8194, 0.8384], ["Al", 0.8646, 0.1175, 0.8368], ["N", 0.6512, 0.3316, 0.6542], ["O", 0.4916, 0.7118, 0.9087], ["O", 0.0987, 0.9373, 0.6948], ["Hf", 0.4536, 0.8226, 0.6737], ["O", 0.8436, 0.9694, 0.9138], ["Al", 0.6513, 0.8307, 0.7181], ["O", 0.5559, 0.1768, 0.9074], ["Hf", 0.2512, 0.0298, 0.823], ["Hf", 0.2722, 0.7067, 0.8197], ["Al", 0.4831, 0.3503, 0.6649], ["O", 0.0461, 0.8873, 0.8019], ["O", 0.8388, 0.2894, 0.6978], ["O", 0.8571, 0.1735, 0.9639], ["O", 0.687, 0.3031, 0.9612], ["O", 0.7408, 0.7008, 0.9079], ["O", 0.68, 0.8347, 0.6455], ["Al", 0.9121, 0.8748, 0.8302], ["Hf", 0.0179, 0.3337, 0.6717], ["O", 0.156, 0.3171, 0.6447], ["Hf", 0.6743, 0.1538, 0.6735], ["O", 0.1747, 0.4856, 0.9067], ["O", 0.6585, 0.4461, 0.9181], ["O", 0.4785, 0.373, 0.747], ["O", 0.5113, 0.9971, 0.6479], ["Al", 0.1838, 0.1932, 0.6661], ["N", 0.482, 0.8314, 0.8144], ["N", 0.0114, 0.0081, 0.6484], ["O", 0.7476, 0.781, 0.8056], ["O", 0.6586, 0.4678, 0.8476], ["O", 0.6384, 0.8061, 0.9603], ["O", 0.8711, 0.272, 0.9142], ["O", 0.1165, 0.7838, 0.647], ["O", 0.3335, 0.2028, 0.6447], ["O", 0.5585, 0.6991, 0.8569], ["Al", 0.1515, 0.6502, 0.6662], ["O", 0.6307, 0.5078, 0.6906], ["O", 0.3434, 0.2928, 0.691], ["O", 0.3864, 0.2156, 0.9534], ["N", 0.0084, 0.9999, 0.9567], ["O", 0.9168, 0.8553, 0.7515], ["O", 0.2208, 0.9139, 0.964], ["O", 0.3786, 0.6755, 0.7437], ["Al", 0.7188, 0.1948, 0.8914], ["Hf", 0.6775, 0.8679, 0.8856], ["Hf", 0.7846, 0.5633, 0.8809], ["Al", 0.0129, 0.7859, 0.769], ["Al", 0.7987, 0.0819, 0.7697], ["Hf", 0.1922, 0.0058, 0.9313], ["O", 0.2771, 0.2244, 0.8234], ["Al", 0.4541, 0.0302, 0.8823], ["Hf", 0.5332, 0.0329, 0.813], ["O", 0.8122, 0.6854, 0.9591], ["O", 0.7107, 0.3882, 0.7357], ["Hf", 0.9945, 0.1508, 0.9327], ["O", 0.1737, 0.6363, 0.7829], ["O", 0.0164, 0.4963, 0.6459], ["N", 0.8218, 0.684, 0.652], ["O", 0.0209, 0.8464, 0.9139], ["Al", 0.8475, 0.3148, 0.9492], ["Al", 0.3188, 0.2533, 0.7282], ["N", 0.016, 0.4445, 0.7458], ["Al", 0.5585, 0.282, 0.9349], ["O", 0.9846, 0.6031, 0.8845], ["N", 0.4372, 0.0824, 0.8455], ["Hf", 0.0904, 0.8228, 0.8737]]}, "definitions": "The barrier for holes is the channel's valence edge less the insulator's, and that for electrons is the insulator's conduction edge less the channel's. By our own rule, the glass's valence edge passes over one filled level for every 20 anions, which in oxides usually puts it 0.2 to 0.7 eV under the highest, and with nitrogen can put it further. Its conduction edge passes over up to as many empty levels that are spread over fewer than ten atoms.", "run_times": ["r²SCAN and HSE06 on the channel's crystal (4 atoms): 11 s on 16 vCPUs (Intel Xeon).", "melt, quench and vibrations of the glass with PET-MAD, 6 runs (119 atoms): 1,977 to 2,906 s each on 4 vCPUs (AMD EPYC).", "r²SCAN relaxation of the glass in the DFT code, 6 runs (119 atoms): 274 to 944 s each on 16 vCPUs (Intel Xeon).", "levels of the glass in the DFT code, once with HSE06 and twice with dielectric-dependent PBE0, 6 runs (119 atoms): 588 to 888 s each on 16 vCPUs (Intel Xeon).", "melt and quench of the insulator on the channel with PET-MAD, 10 runs (300 atoms): 1,550 to 3,020 s each on 16 vCPUs (AMD EPYC).", "r²SCAN relaxation of the stack in the DFT code, 10 runs (390 atoms): 512 to 1,685 s each on 16 vCPUs (Intel Xeon)."]}